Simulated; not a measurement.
{"material": "amorphous SiO₂/largely crystalline HfO₂ with an oxide layer of 75% Po and 25% Ra", "family": "dipole layers between amorphous silica and largely crystalline hafnia", "design": {"dopant": "Ra", "codopant": "Po", "share": 75}, "added_cations_1e14_per_cm2": {"Po": 5.44, "Ra": 1.81}, "method": "Learned potentials made this structure. NEP89 quenched the two films, and PET-MAD relaxed them, and then, with every mass set to 25 u, melted the middle of the stack at 5000 K, held it at 3200 K for 4.5 ps, cooled it to 1400 K in 9 ps and then to 100 K, and relaxed it. r²SCAN at 500 eV (PAW, Γ point, dipole correction) then relaxed it for up to 12 steps, towards 0.12 eV/Å. Atoms tagged 0 stayed where the potentials put them, and those tagged 2 moved as one body. The undoped stacks' and crystalline oxides' values were calculated beforehand in the DFT code, with the same PAW files. A threshold shift is the vacuum step of a blank, which is the same stack with a layer of HfO₂, less this stack's.", "check_against_measurements": "This method missed its check: for six elements, differences between mean shifts were 0.32 V off, where 0.25 was allowed and predicting no change gives 0.44. That supports a large change's direction, and not its size. The other quantities are unchecked. No measured shift was compared for Po. No measured shift was compared for Ra.", "limits": "There is no silicon channel, gate metal or fixed charge, and the layer was put at the interface by hand. The potentials have no explicit long-range electrostatics. PET-MAD's energies favour large dipoles more than r²SCAN's do, so it probably exaggerates differences between layers. The slab's free faces can set its gap. The melt's height is fixed by an assumed volume for each oxide, which the added thickness mostly repeats.", "note": "This is one small glass. Its step scatters from glass to glass by 0.6 to 1.2 V, depending on the layer, so only the mean of many is a prediction. A state's shares are as the DFT code divides it among the atoms, and another division would give other shares.", "zero_of_the_shifts": "The blank only adds HfO₂ to HfO₂, which should shift nothing, yet its vacuum step lies 0.26 ± 0.05 V from that of the stack with no layer, for an unknown cause. So the zero of these shifts is unsure by about that much, and those from the blank were mostly more negative than the measured ones.", "threshold_shift_of_all_cells_V": {"mean": -1.266, "standard_error": 0.074, "cells": 126, "mean_from_the_stack_with_no_layer": -0.997}, "r2SCAN": {"vacuum_step_hafnia_less_silica_eV": -0.975, "slab_gap_eV": 3.36, "highest_filled_state_shares": {"Si": 0.02, "O": 0.86, "Hf": 0.01, "Po": 0.11, "Ra": 0.0}, "lowest_empty_state_shares": {"Si": 0.02, "O": 0.46, "Hf": 0.01, "Po": 0.49, "Ra": 0.01}, "threshold_shift_V": -0.398, "largest_force_left_eV_per_angstrom": 0.198, "dopants": {"Po": {"effective_coordination_number": 3.98, "oxygen_bond_angstrom": 2.108, "share_of_its_oxygens_on_Si": 0.55, "share_of_its_oxygens_on_Hf": 0.36}, "Ra": {"effective_coordination_number": 8.12, "oxygen_bond_angstrom": 2.981, "share_of_its_oxygens_on_Si": 0.47, "share_of_its_oxygens_on_Hf": 0.65}}, "Si_O_Si_bridges": 40, "oxygens_on_one_Si": 16, "O_O_bonds": 0}, "structure_from_the_learned_potentials": {"cell_angstrom": [10.5, 10.5, 30.0], "elements": "Si Si Si O Si O Si O O O O Si Si Si Si O O Si O Si Si O O Si O Si O O Si O O Si O Si O Si Si O Si Si Si O O O O O O O O Si O O O O Si O O O O O O O O O O O O O O O O O O Hf Hf O O O O O O O O O Hf O O O O O O O O Hf O O O Hf O Hf O O Hf O Hf Hf Hf O O O Hf O O Hf Hf O O Hf O O Hf Hf O O O Hf Hf O O Hf Hf O Hf O O O O Hf Hf O O Hf O O Po O O O O O O Ra O Po Po O Po O Po O Ra O O O O Po", "tags": "1011110001110111010111011010011010000100011100000101010010010000010101112111121121112221222121112212112211222222221122221121211112112121121212211111111111111111111111", "positions_angstrom": [[4.484, 6.216, 10.674], [4.583, 10.281, 6.306], [2.494, 4.442, 13.646], [3.037, 0.284, 12.649], [10.366, 9.228, 13.549], [8.156, 4.016, 10.316], [7.96, 3.932, 8.691], [3.571, 0.845, 5.548], [2.392, 4.998, 7.81], [4.747, 4.626, 10.736], [5.771, 6.818, 9.862], [9.12, 2.287, 17.058], [2.43, 1.911, 6.065], [5.073, 7.61, 13.398], [4.781, 3.044, 10.642], [3.152, 0.452, 9.961], [4.439, 0.126, 7.908], [2.639, 1.083, 11.344], [9.932, 1.533, 7.564], [7.465, 3.419, 11.716], [10.291, 0.059, 10.795], [2.087, 4.944, 12.139], [4.771, 2.489, 9.086], [2.955, 9.949, 14.037], [6.173, 2.489, 11.29], [3.667, 1.329, 8.71], [3.163, 6.492, 9.842], [2.744, 3.464, 5.636], [8.448, 7.494, 6.862], [9.898, 10.208, 12.331], [4.02, 8.726, 13.94], [3.612, 7.319, 6.593], [9.822, 7.755, 13.242], [7.721, 10.218, 6.124], [0.664, 5.128, 5.944], [2.115, 6.365, 8.641], [6.062, 6.389, 8.331], [5.114, 6.488, 14.539], [2.249, 4.91, 6.185], [8.604, 1.15, 8.418], [9.87, 1.815, 5.96], [6.584, 8.12, 13.007], [0.212, 9.18, 10.037], [8.926, 7.265, 10.622], [9.361, 3.34, 5.623], [0.924, 1.578, 5.495], [7.606, 2.42, 8.233], [9.434, 7.773, 8.14], [8.337, 8.736, 5.822], [10.072, 7.706, 9.604], [4.711, 6.505, 7.471], [10.194, 7.205, 15.878], [7.852, 10.403, 7.737], [1.01, 1.175, 11.062], [9.651, 4.77, 6.366], [9.295, 4.494, 7.939], [0.704, 6.541, 9.414], [6.132, 10.405, 5.779], [3.072, 6.178, 5.536], [8.368, 3.022, 18.264], [4.128, 8.732, 6.006], [7.008, 7.414, 7.556], [8.808, 6.131, 6.032], [6.715, 4.896, 8.321], [2.352, 7.602, 7.602], [6.552, 10.268, 15.051], [8.712, 0.802, 5.381], [3.98, 4.041, 14.136], [2.51, 1.845, 7.692], [9.122, 0.807, 9.931], [6.833, 4.562, 12.685], [1.425, 3.057, 13.59], [8.588, 1.68, 24.546], [3.346, 6.705, 20.511], [0.296, 8.721, 19.364], [9.879, 5.1, 13.102], [1.444, 9.249, 13.956], [8.557, 3.43, 22.592], [4.473, 3.746, 18.68], [8.277, 0.94, 16.57], [0.903, 8.666, 24.619], [7.078, 8.688, 20.647], [2.199, 4.958, 20.389], [2.421, 1.958, 19.528], [4.712, 5.168, 23.076], [8.591, 8.672, 24.555], [8.555, 10.419, 22.599], [4.662, 5.185, 20.965], [5.832, 3.421, 22.779], [3.342, 1.672, 24.558], [8.56, 6.93, 22.59], [4.503, 1.67, 20.994], [0.587, 6.924, 22.79], [3.607, 3.424, 20.406], [0.165, 1.857, 17.402], [9.641, 5.327, 20.948], [3.343, 8.663, 24.546], [7.301, 6.921, 24.172], [1.458, 10.188, 20.101], [9.968, 5.176, 23.077], [1.811, 5.356, 14.801], [7.282, 4.942, 20.025], [7.296, 3.426, 24.172], [3.308, 6.902, 22.598], [8.262, 6.882, 20.389], [3.385, 0.114, 20.382], [9.968, 8.671, 23.089], [3.302, 10.425, 22.601], [3.303, 3.412, 22.592], [3.341, 5.159, 24.552], [9.968, 1.674, 23.084], [0.901, 1.674, 24.614], [0.898, 5.174, 24.61], [7.299, 10.423, 24.18], [5.676, 8.568, 19.093], [0.509, 9.114, 17.341], [0.58, 3.424, 22.793], [2.052, 10.419, 24.189], [6.152, 8.669, 24.604], [0.581, 10.421, 22.806], [8.522, 3.356, 20.346], [5.854, 5.253, 18.557], [6.147, 5.172, 24.601], [9.093, 3.038, 15.584], [8.588, 5.18, 24.543], [0.568, 5.36, 19.26], [8.055, 0.032, 20.45], [0.022, 3.431, 19.587], [7.271, 1.806, 20.544], [2.051, 6.915, 24.183], [5.991, 4.669, 14.675], [1.195, 5.015, 17.477], [4.711, 1.673, 23.082], [1.741, 7.303, 19.46], [6.149, 1.678, 24.605], [9.748, 1.532, 20.996], [4.278, 8.637, 20.838], [4.719, 8.667, 23.079], [0.45, 1.457, 19.377], [5.827, 10.422, 22.795], [6.971, 7.041, 18.72], [2.052, 3.42, 24.181], [5.833, 6.918, 22.781], [5.951, 4.905, 16.655], [0.338, 3.726, 11.954], [6.774, 10.209, 18.59], [4.093, 10.063, 18.67], [9.676, 6.974, 18.895], [9.504, 10.388, 19.039], [9.651, 8.558, 20.986], [3.405, 2.519, 11.378], [2.718, 2.835, 16.605], [7.958, 5.822, 14.73], [7.839, 1.353, 14.513], [8.146, 6.744, 12.546], [4.417, 6.756, 18.787], [9.918, 5.216, 15.254], [3.255, 0.253, 15.39], [5.517, 0.14, 16.795], [4.387, 6.949, 12.082], [2.778, 7.258, 16.447], [6.333, 2.624, 14.896], [5.381, 8.673, 16.945], [8.709, 2.648, 12.414], [9.547, 9.86, 14.827], [9.169, 8.83, 16.57]]}, "structure_after_r2SCAN": {"cell_angstrom": [10.5, 10.5, 30.0], "elements": "Si Si Si O Si O Si O O O O Si Si Si Si O O Si O Si Si O O Si O Si O O Si O O Si O Si O Si Si O Si Si Si O O O O O O O O Si O O O O Si O O O O O O O O O O O O O O O O O O Hf Hf O O O O O O O O O Hf O O O O O O O O Hf O O O Hf O Hf O O Hf O Hf Hf Hf O O O Hf O O Hf Hf O O Hf O O Hf Hf O O O Hf Hf O O Hf Hf O Hf O O O O Hf Hf O O Hf O O Po O O O O O O Ra O Po Po O Po O Po O Ra O O O O Po", "tags": "1011110001110111010111011010011010000100011100000101010010010000010101112111121121112221222121112212112211222222221122221121211112112121121212211111111111111111111111", "positions_angstrom": [[4.469, 6.232, 10.661], [4.583, 10.281, 6.306], [2.326, 4.437, 13.732], [2.98, 0.387, 12.677], [10.225, 9.286, 13.573], [8.148, 3.991, 10.315], [7.96, 3.932, 8.691], [3.571, 0.845, 5.548], [2.392, 4.998, 7.81], [4.689, 4.64, 10.69], [5.768, 6.818, 9.861], [8.676, 2.294, 17.033], [2.43, 1.911, 6.065], [4.976, 7.617, 13.408], [4.728, 3.062, 10.634], [3.154, 0.46, 9.971], [4.439, 0.126, 7.908], [2.584, 1.11, 11.322], [9.932, 1.533, 7.564], [7.406, 3.46, 11.718], [10.236, 0.032, 10.801], [1.945, 4.998, 12.239], [4.771, 2.489, 9.086], [2.841, 9.96, 13.991], [6.104, 2.524, 11.328], [3.667, 1.329, 8.71], [3.145, 6.525, 9.844], [2.744, 3.464, 5.636], [8.448, 7.494, 6.862], [9.772, 10.243, 12.334], [3.869, 8.726, 13.86], [3.612, 7.319, 6.593], [9.661, 7.818, 13.339], [7.721, 10.218, 6.124], [0.664, 5.128, 5.944], [2.115, 6.365, 8.641], [6.062, 6.389, 8.331], [4.927, 6.496, 14.551], [2.249, 4.91, 6.185], [8.604, 1.15, 8.418], [9.87, 1.815, 5.96], [6.483, 8.112, 13.07], [0.14, 9.132, 10.084], [8.925, 7.145, 10.654], [9.361, 3.34, 5.623], [0.924, 1.578, 5.495], [7.606, 2.42, 8.233], [9.434, 7.773, 8.14], [8.337, 8.736, 5.822], [10.031, 7.644, 9.625], [4.711, 6.505, 7.471], [10.022, 7.153, 15.913], [7.852, 10.403, 7.737], [0.964, 1.126, 11.05], [9.651, 4.77, 6.366], [9.295, 4.494, 7.939], [0.694, 6.513, 9.402], [6.132, 10.405, 5.779], [3.072, 6.178, 5.536], [7.886, 3.001, 18.234], [4.128, 8.732, 6.006], [7.008, 7.414, 7.556], [8.808, 6.131, 6.032], [6.715, 4.896, 8.321], [2.352, 7.602, 7.602], [6.177, 10.263, 14.958], [8.712, 0.802, 5.381], [3.816, 4.028, 14.156], [2.51, 1.845, 7.692], [9.091, 0.806, 9.934], [6.774, 4.684, 12.587], [1.214, 3.074, 13.618], [7.984, 1.438, 24.501], [2.812, 6.461, 20.428], [-0.214, 8.505, 19.392], [9.743, 5.179, 12.945], [1.321, 9.301, 13.9], [7.954, 3.189, 22.546], [3.99, 3.514, 18.597], [7.765, 1.007, 16.509], [0.3, 8.424, 24.574], [6.499, 8.478, 20.614], [1.695, 4.684, 20.122], [1.91, 1.712, 19.428], [4.108, 4.926, 23.03], [7.988, 8.431, 24.51], [7.951, 10.178, 22.554], [4.089, 4.944, 20.91], [5.228, 3.18, 22.734], [2.738, 1.431, 24.512], [7.957, 6.689, 22.545], [3.949, 1.429, 20.953], [-0.016, 6.683, 22.745], [3.096, 3.173, 20.313], [-0.344, 1.7, 17.414], [9.108, 5.151, 20.877], [2.74, 8.422, 24.501], [6.698, 6.68, 24.127], [0.931, 9.968, 20.139], [9.364, 4.935, 23.032], [1.654, 5.249, 14.978], [6.729, 4.743, 20.06], [6.693, 3.184, 24.127], [2.705, 6.66, 22.552], [7.691, 6.698, 20.352], [2.863, -0.131, 20.329], [9.364, 8.43, 23.043], [2.699, 10.183, 22.556], [2.7, 3.171, 22.547], [2.738, 4.918, 24.507], [9.365, 1.432, 23.039], [0.297, 1.433, 24.569], [0.295, 4.932, 24.564], [6.696, 10.182, 24.135], [5.165, 8.368, 19.032], [0.223, 9.062, 17.419], [-0.024, 3.182, 22.748], [1.449, 10.178, 24.144], [5.549, 8.428, 24.558], [-0.022, 10.18, 22.761], [7.963, 3.123, 20.32], [5.372, 5.031, 18.534], [5.543, 4.931, 24.556], [8.81, 3.096, 15.611], [7.985, 4.939, 24.497], [-0.07, 5.14, 19.239], [7.534, -0.192, 20.388], [-0.499, 3.188, 19.659], [6.72, 1.582, 20.412], [1.448, 6.674, 24.137], [5.819, 4.69, 14.685], [0.087, 4.74, 17.313], [4.108, 1.432, 23.036], [1.155, 7.026, 19.459], [5.546, 1.437, 24.56], [9.167, 1.268, 20.942], [3.716, 8.393, 20.769], [4.116, 8.426, 23.034], [-0.066, 1.234, 19.352], [5.223, 10.181, 22.75], [6.438, 6.824, 18.69], [1.448, 3.178, 24.135], [5.23, 6.676, 22.736], [5.673, 4.722, 16.648], [0.229, 3.797, 11.957], [6.362, 9.975, 18.538], [3.649, 9.872, 18.619], [9.107, 6.834, 18.85], [8.997, 10.145, 18.964], [9.068, 8.367, 20.955], [3.315, 2.566, 11.328], [2.202, 2.617, 16.542], [7.745, 5.79, 14.763], [7.509, 1.272, 14.453], [8.059, 6.704, 12.608], [3.898, 6.552, 18.706], [9.763, 5.132, 15.343], [3.084, 0.163, 15.418], [5.201, 0.018, 16.772], [4.358, 6.936, 12.071], [2.514, 7.458, 16.314], [6.122, 2.639, 14.633], [5.007, 8.557, 16.847], [8.607, 2.677, 12.467], [9.47, 9.918, 14.898], [8.983, 8.735, 16.517]]}, "run_times": ["melt and quench of 2 cells with the learned potential PET-MAD, 64 runs (166 atoms): 2,063 to 6,003 s each on 4 vCPUs (AMD EPYC, Intel Xeon).", "r²SCAN relaxation, 128 runs (166 atoms): 557 to 3,109 s each on 16 vCPUs (AMD EPYC, Intel Xeon).", "HSE06 single point, 4 runs (166 atoms): 847 to 1,569 s each on 16 vCPUs (AMD EPYC, Intel Xeon)."]}